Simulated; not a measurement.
{"formula": "Y2ScZrO", "space_group": "P4/mmm", "property": "magnetic ground state among collinear orders", "method": {"name": "r²SCAN", "program": "dft", "known_error": "On metals with no moment on V to Ni or in an f shell in our tests, it told rightly whether a magnet has a net moment or is an antiferromagnet in 4 of 7, gave moments to 7 of 18 that have no magnetic order, and made weak magnets' moments several times too large. Its competing phases and elements may have used any of our builds. Put on one zero, their energies agreed within 0.13 meV per atom in nine of ten, but about one magnetic run in fifty ended in another state."}, "notes": ["The moments are spins alone, and a site's is that within a sphere whose radius is about 0.4 of its atom's shortest bond.", "r²SCAN can give a metal moments that are too large, or that the real one lacks, and can choose the wrong order."], "caution": "Some of these results are doubtful; see the notes after them.", "structure": {"cell": {"a": 5.016, "c": 4.324}, "sites": [["Y", "2e", 0, 0.5, 0.5], ["Sc", "1a", 0, 0, 0], ["Zr", "1c", 0.5, 0.5, 0], ["O", "1b", 0, 0, 0.5]], "relaxed_in": "r²SCAN", "starting_structure": "a calculated one from the Alexandria database"}, "values": {"magnetic_order": "antiferromagnetic", "kind_of_order_is_decided_in_this_method": true, "net_moment_μB_per_formula_unit": 0.0, "site_moments_μB": {"Sc": [0.04, -0.04], "Zr": [1.06, -1.06]}, "list_of_orders": [{"order": "the ground state's order (spins opposed in all of the Zr–Zr pairs at 4.32 Å and none at 4.97 Å)", "energy_meV_per_magnetic_atom": -129}, {"order": "spins opposed in none of the Zr–Zr pairs at 4.32 Å and all at 4.97 Å", "energy_meV_per_magnetic_atom": -118}, {"order": "spins opposed in none of the Zr–Zr pairs at 4.32 Å and half at 4.97 Å (0.8 μB on Zr)", "energy_meV_per_magnetic_atom": -46}, {"order": "spins opposed in all of the Zr–Zr pairs at 4.32 Å and half at 4.97 Å (0.8 μB on Zr)", "energy_meV_per_magnetic_atom": -37}, {"order": "parallel spins (0.3 μB on Zr)", "energy_meV_per_magnetic_atom": 0}]}, "ground_state": {"method": "r²SCAN", "program": "dft", "energy_above_hull_meV_per_atom": 109}, "notes_on_the_results": {"notes": ["By their coarse meshes of k-points, the list's energies can be several meV off.", "Spins are opposed in all of the Zr–Zr pairs at 4.32 Å and in none at 5.02 Å. The spins form alternating (001) layers, 4.3 Å apart.", "This is the lowest state found from eight collinear starts. The list's distances and energies, per Zr, are from rougher runs with fewer k-points, on the structure relaxed from parallel spins. With the two compared states relaxed and with the full k-points, this state lies 136 meV per Zr below parallel spins. The list leaves out the state without moments, which lies at +8.9."]}}